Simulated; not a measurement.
{"formula": "La2MgAg4Sn3", "space_group": "P-4m2", "property": "electric field gradients and quadrupole couplings", "method": {"name": "r²SCAN", "program": "dft", "known_error": "In our tests on 74 crystals, 83 quadrupole couplings of various elements lay typically 10% from the measured ones, and within 25% four times in five, though small ones can be far off."}, "notes": ["The gradients are for atoms at rest. Vzz is the tensor's principal value of largest size. A coupling is the size of eQVzz/h, for the isotope's tabulated quadrupole moment Q (Stone, IAEA, INDC(NDS)-0833, 2021). A site's number counts its element's sites in the structure's order.", "Spin–orbit coupling is left out, which can move the gradients at and beside Sn. In our tests it moved some heavy elements' by next to nothing, and Bi's in Bi₂Se₃ by over half."], "structure": {"cell": {"a": 4.533, "c": 11.786}, "sites": [["La", "2g", 0, 0.5, 0.2621], ["Mg", "1a", 0, 0, 0], ["Ag", "1c", 0.5, 0.5, 0.5], ["Ag", "1d", 0, 0, 0.5], ["Ag", "2g", 0, 0.5, 0.8641], ["Sn", "1b", 0.5, 0.5, 0], ["Sn", "2g", 0, 0.5, 0.6381]], "relaxed_in": "r²SCAN", "starting_structure": "a calculated one from the Alexandria database"}, "values": {"sites": {"La": {"Vzz_1e21_V_per_m2": 7.12, "asymmetry": 0.77, "Vzz_axis": "along c", "isotope": "139La", "quadrupole_coupling_size_MHz": 35.5, "highest_NQR_line_MHz": 7.12}, "Mg": {"Vzz_1e21_V_per_m2": -0.49, "asymmetry": 0.0, "isotope": "25Mg", "quadrupole_coupling_size_MHz": 2.35, "highest_NQR_line_MHz": 0.704}, "Ag1": {"Vzz_1e21_V_per_m2": -3.39, "asymmetry": 0.0}, "Ag2": {"Vzz_1e21_V_per_m2": -2.56, "asymmetry": 0.0}, "Ag3": {"Vzz_1e21_V_per_m2": 4.66, "asymmetry": 0.06}, "Sn1": {"Vzz_1e21_V_per_m2": -4.79, "asymmetry": 0.0}, "Sn2": {"Vzz_1e21_V_per_m2": 5.31, "asymmetry": 0.52}}}, "ground_state": {"method": "r²SCAN", "program": "dft", "energy_above_hull_meV_per_atom": 51, "magnetic_order": "none"}, "notes_on_the_results": {"notes": ["At Mg, Ag1, Ag2, Ag3, Sn1 and Sn2, a coarser mesh of k-points may change the gradient by up to a quarter, or by 0.04 × 10²¹ V/m² where it is small."]}, "run_times": {"this_property": ["r²SCAN single point with electric field gradients, 2 runs (10 atoms): 16 s (768 k-points) and 28 s (1,620 k-points) on 16 vCPUs (AMD EPYC)."]}}